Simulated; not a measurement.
{"formula": "Tl2SiS3", "space_group": "P-1", "property": "point defect", "of": {"defect": "P on Si's site"}, "method": {"name": "r²SCAN+rVV10 supercell at one k-point, searched from several starting structures in PBEsol, corrected for its size, and set against HSE06's band edges", "program": "VASP 6.6.1, with our DFT code for the band edges and the permittivity, and pydefect 0.10.1 for the correction"}, "notes": ["Charges from +1 to −1 were calculated, in a supercell of 48 atoms whose images lie 10.7 Å apart. There, at one mean-value k-point, away from Γ, VASP relaxed twelve defect structures with PBEsol, and then, with r²SCAN+rVV10, the best at each charge that the defect held. A relaxation stops, often at its first step in the second functional, once it is predicted to gain under 4 meV more in the first or 8 meV in the second, and that gain is counted. One that runs out of steps may have up to 50 meV left. The size correction (after Kumagai and Oba) uses a static permittivity of 12 to 22 by axis.", "Only the nearest neighbours are listed, so longer bonds may be left out. In such a compound of Tl, HSE06's gap may be too wide as well as too narrow, and the levels' depths err with it. The edges' error also passes into the formation energies of charged states, and of those with a shallow or localised carrier.", "The remaining notes are on the crystal's structure and ground state.", "The gap in r²SCAN+rVV10 is typically 20 to 30% too narrow, by our tests.", "With spin–orbit coupling a gap in r²SCAN+rVV10 is usually too narrow, so it needn't be nearer the real one than the gap without."], "caution": "The crystal's structure or ground state is in some doubt; see the notes after the results.", "structure": {"cell": {"a": 6.549, "b": 6.681, "c": 8.328, "alpha": 68.2, "beta": 90.86, "gamma": 68.52}, "sites": [["Tl", "2i", 0.0592, 0.1115, 0.1713], ["Tl", "2i", 0.3112, 0.2574, 0.6098], ["Si", "2i", 0.4538, 0.4318, 0.1789], ["S", "2i", 0.1277, 0.5076, 0.2269], ["S", "2i", 0.2996, 0.7474, 0.5977], ["S", "2i", 0.479, 0.7511, 0.9962]], "relaxed_in": "r²SCAN+rVV10", "starting_structure": "a calculated one from the Materials Project"}, "values": {"host_band_gap_eV": 2.64, "stable_charges": [1, -1], "transition_levels": [{"charges": "+1/-1", "above_valence_band_eV": 1.42, "below_conduction_band_eV": 1.22}], "formation_energy_with_fermi_level_at_valence_band_top_eV": {"+1": -0.63, "0": 1.22, "-1": 2.21}, "formation_energy_with_fermi_level_in_mid_gap_eV": 0.69, "growth_for_these_energies": {"favours_the_defect": "most", "chemical_potentials_from_elements_at_0_K_eV": {"P": -0.2, "Si": -1.37}, "in_equilibrium_with": ["solid Tl₄P₂S₆ from the Materials Project"]}, "capture_of_a_carrier": {"charge_before": 0, "captures": "electron", "zero_phonon_line_eV": 1.64, "relaxation_energy_eV": 1.21, "mean_phonon_energy_meV": 18, "huang_rhys_factor": 66.6, "classical_barrier_to_nonradiative_capture_eV": 0.04, "emission_peak_if_radiative_eV": null, "emission_width_at_300_K_eV": null}}, "ground_state": {"method": "r²SCAN+rVV10", "program": "our DFT code", "energy_above_hull_meV_per_atom": 0, "magnetic_order": "none"}, "notes_on_the_results": {"notes": ["Aligned by the mean electrostatic potential, HSE06's valence-band top lies 0.21 eV below r²SCAN+rVV10's, and its conduction-band bottom 0.18 eV above r²SCAN+rVV10's, whose gap is 2.25 eV with the supercell's settings. These values leave out spin–orbit coupling, which narrows the ground state's gap by 0.13 eV. Unless it is said below, a deep level stays put while those edges move, so its depth changes by that edge's shift.", "The level (+1/−1) takes more than one electron at once (negative U), and there the charge 0 lies 0.43 eV higher.", "At a charge of +1, it has 4 S at 1.99 to 2.12 Å, where Si had 4 S at 2.08 to 2.18 Å. At a charge of −1, it has 3 S at 2.07 to 2.16 Å, where Si had 4 S at 2.08 to 2.18 Å (of which 1 S is now 3.88 Å away), and lies 1.3 Å off the site.", "At a charge of 0 the defect can capture an electron from the conduction-band bottom, which frees 1.64 eV. The atoms then move, by 12.7 amu^½ Å in mass-weighted distance, and give 1.21 eV to phonons, so the emission peaks at 0.44 eV. Of that relaxation, 0.15 eV is the correction for the cell's size, mostly for the ions' polarisation beyond it. The motion and its forces are only those within the cell. By the forces that set off that motion, the phonons' mean energy is 18 meV, and so the Huang–Rhys factor is 67. That makes the band 0.35 eV wide at half its height in the cold, and 0.60 eV at 300 K. The two states' parabolas cross 0.04 eV up, which is the classical barrier to capture without light. Any error in HSE06's gap passes into these energies. This capture is at the level (0/−1), 1.00 eV above the valence-band top and 1.64 eV below the conduction-band bottom. That isn't among the levels above, since the state at a charge of 0 misses being stable by 0.43 eV where it comes nearest. In that state, with one unpaired electron and 56% of the atoms' spin on one P and one S, it has 3 S at 2.03 to 2.13 Å, where Si had 4 S at 2.08 to 2.18 Å (of which 1 S is now 2.57 Å away). Stiff modes rule the phonons' mean energy, so the Huang–Rhys factor is a lower bound. By these energies so much of what the capture frees goes to phonons that it would hardly give light, so its peak and width are only for information. In our tests in GaN, this method's emission peaks were 0.15 to 0.9 eV too low.", "With the Fermi level less than 0.63 eV above the valence-band top, or less than 0.43 eV below the conduction-band bottom, its energy is below zero, so it would form until it had pushed the Fermi level back.", "The remaining notes are on the crystal's structure and ground state.", "Learned potentials relaxed some other structures of this formula and put them higher, and DFT didn't calculate them, so one may still be lower."], "on_the_method": {"known_error": "Twenty donors' levels were 0.15 eV from measured ones on average, but the seven deeper than 0.1 eV were 0.4 off and the worst 1.4; formation energies were 0.5 eV off for Schottky and Frenkel pairs, nearly all in halides, and a like calculation of neutral oxygen vacancies was 0.8 eV off."}}, "run_times": {"this_property": ["Our DFT code, r²SCAN single point (12 atoms, 36 k-points): 9 s on 4 vCPUs (AMD EPYC).", "Our DFT code, r²SCAN single point (12 atoms, 120 k-points): 8 s on 16 vCPUs (AMD EPYC).", "Our DFT code, r²SCAN single point with band energies, 2 runs (12 atoms, 36 k-points): 6 s (bands at 53 k-points) and 10 s (bands at 102 k-points) on 16 vCPUs (AMD EPYC).", "Our DFT code, r²SCAN single point with band energies, 2 runs (12 atoms, 36 k-points): 12 s (bands at 15 k-points) and 16 s (bands at 30 k-points) on 4 vCPUs (AMD EPYC).", "Our DFT code, HSE06 single point with band energies (12 atoms, 36 k-points, bands at 4 k-points): 2.4 min on 16 vCPUs (AMD EPYC).", "Our DFT code, r²SCAN single point with band energies (12 atoms, 60 k-points, bands at 4 k-points): 11 s on 4 vCPUs (AMD EPYC).", "Our DFT code, r²SCAN DFPT Γ-point phonons, permittivity and Born charges with their ground state (12 atoms, 48 k-points, further k-points of its own for the field's response): 44 s on 16 vCPUs (AMD EPYC).", "Our DFT code, r²SCAN DFPT Γ-point phonons with their ground state (12 atoms, 210 k-points): 83 s on 16 vCPUs (AMD EPYC).", "pydefect, finite-size charge corrections, 13 runs: 2 to 3 s each on 4 vCPUs (AMD EPYC), summing to 32 s.", "Its runs, timed or not, include those on the perfect crystal, and any on an element, but not those behind its hull of competing phases."]}}